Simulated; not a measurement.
{"formula": "CaCrO(AsO4)", "space_group": "C2/c", "property": "lattice thermal conductivity", "of": {"temperature_K": 600}, "method": {"name": "the phonons' Boltzmann equation with three-phonon, four-phonon and isotope scattering but none by spins, and wave-like tunnelling between branches, on forces from r²SCAN+U", "program": "The DFT code, phono3py 4.13 and FourPhonon 1.3, with our own scripts for the force constants", "known_error": "In our test of r²SCAN near 300 K on 7 crystals with such strongly damped phonons, it was typically a factor of 1.4 from the measured value, and mostly too low. None of those was a metal or a magnet, or held hydrogen."}, "notes": ["The crystal is taken as perfectly ordered, and any mixing of its elements on one kind of site, as in a solid solution, would usually lower the conductivity, and greatly if their masses differ widely.", "The conductivity is a mean over directions, for the perfect lattice as it is at 0 K, whether or not that survives to this temperature.", "The force constants were fitted to the forces in 46 randomly displaced supercells, with Born charges found by perturbation theory with PBEsol+U, on the crystal as relaxed in that, with a U of 2.8 eV on Cr.", "The forces are those of the antiferromagnetic state that was calculated, at 0 K. Heat that the spins carry is left out, and so is their scattering of phonons. That scattering would lower the lattice's part, above all where the spins are disordered. In our test at 300 K, MnF₂, MnO and MnTe, and NiO and Fe₂O₃ with a U, came out at 0.7 to 1.4 times their measured conductivities, but Cr₂O₃ at 3.4 times.", "The strongest bonds set the cubic forces' share, which says little of a loosely held atom.", "The carriers' medians are weighted by the heat that each mode carries, and that of the free path needn't be the product of the other two. These medians follow whichever modes still carry the heat, so more scattering can raise them.", "Branches are counted from the lowest at each wavevector.", "The phonons' mesh has 490 wavevectors, and a listed mode's share of the heat is that of all its equivalent wavevectors together. The modes nearest Γ also stand for the longer waves that the mesh misses, so their shares, and those of the lowest frequencies, depend on the mesh. The four-phonon rates are sampled at random, so the lifetime and share of a mode that is scattered mostly that way can be far off.", "Tunnelling between branches is in the conductivity, and is left out of the shares of the heat and of the medians.", "An element's sites are numbered in the order in which the structure lists them.", "The heat capacity and the diffusivity too are the vibrations' alone.", "Wavevectors q are in the reciprocal axes of the conventional cell.", "The remaining notes are on the crystal's structure and ground state.", "In our tests on oxides, the gap in r²SCAN with a U missed measured ones by 0.5 eV on average, and was about as often too wide as too narrow.", "r²SCAN+U can choose the wrong magnetic order, or give one to a crystal that really has none."], "caution": "Some of these results are doubtful; see the notes after them.", "structure": {"cell": {"a": 6.677, "b": 8.818, "c": 7.062, "beta": 113.59}, "sites": [["Ca", "4e", 0, 0.3224, 0.25], ["Cr", "4a", 0, 0, 0], ["As", "4e", 0, 0.681, 0.25], ["O", "4e", 0, 0.075, 0.25], ["O", "8f", 0.1094, 0.2115, 0.6162], ["O", "8f", 0.181, 0.4362, 0.9255]], "relaxed_in": "r²SCAN+U (U = 1 eV on Cr)", "starting_structure": "a calculated one from the Alexandria database"}, "values": {"conductivity_W_per_m_K": 2.6, "conductivity_by_axis_W_per_m_K": {"a": 2.5, "b": 2.4, "c": 2.7}, "principal_conductivities_W_per_m_K": [2.4, 2.4, 3.0], "isotopically_pure_conductivity_W_per_m_K": 2.6, "conductivity_in_100_nm_grains_W_per_m_K": 2.3, "conductivity_by_axis_within_one_100_nm_grain_W_per_m_K": {"a": 2.3, "b": 2.1, "c": 2.4}, "frequency_below_which_heat_is_carried_in_100_nm_grains_cm-1": {"50%": 91, "90%": 466}, "percent_of_heat_by_the_lowest_three_branches_in_100_nm_grains": 56, "lattice_thermal_diffusivity_mm2_per_s": 0.82, "isochoric_heat_capacity_MJ_per_m3_K": 3.17, "heat_carriers": {"median_free_path_nm": 5.9, "median_speed_km_per_s": 3.6, "median_lifetime_ps": 1.4, "percent_of_heat_capacity_that_carries_half_the_heat": 1.0}, "frequency_below_which_heat_is_carried_cm-1": {"50%": 77, "90%": 417}, "percent_of_heat_by_frequency_cm-1": {"0 to 100": 60, "100 to 200": 19, "200 to 300": 7, "300 to 400": 4, "400 to 500": 2, "500 to 600": 1, "600 to 700": 5, "over 700": 2}, "percent_of_heat_by_branch": {"1": 18, "2": 28, "3": 16, "4": 3, "5": 4, "6": 2, "7 to 48": 29}, "modes_that_carry_the_most_heat": [{"branch": 2, "at": "q = (0, 0, 1/7)", "equivalent_wavevectors": 2, "frequency_cm-1": 30, "speed_km_per_s": 5.0, "lifetime_ps": 23, "percent_of_heat": 4.7}, {"branch": 3, "at": "q = (0, 1/5, 0)", "equivalent_wavevectors": 2, "frequency_cm-1": 59, "speed_km_per_s": 7.7, "lifetime_ps": 6.5, "percent_of_heat": 3.5}, {"branch": 2, "at": "q = (0, 1/5, 0)", "equivalent_wavevectors": 2, "frequency_cm-1": 30, "speed_km_per_s": 3.9, "lifetime_ps": 20, "percent_of_heat": 2.8}, {"branch": 3, "at": "q = (0, 0, 1/7)", "equivalent_wavevectors": 2, "frequency_cm-1": 51, "speed_km_per_s": 6.7, "lifetime_ps": 7.0, "percent_of_heat": 2.5}, {"branch": 2, "at": "q = (0, 1/5, 1/7)", "equivalent_wavevectors": 4, "frequency_cm-1": 43, "speed_km_per_s": 4.3, "lifetime_ps": 6.6, "percent_of_heat": 1.8}, {"branch": 3, "at": "q = (1/7, 0, −1/7)", "equivalent_wavevectors": 2, "frequency_cm-1": 50, "speed_km_per_s": 6.2, "lifetime_ps": 4.9, "percent_of_heat": 1.6}, {"branch": 2, "at": "q = (1/7, 0, 0)", "equivalent_wavevectors": 2, "frequency_cm-1": 29, "speed_km_per_s": 4.0, "lifetime_ps": 11, "percent_of_heat": 1.5}, {"branch": 2, "at": "q = (1/7, 1/5, 0)", "equivalent_wavevectors": 4, "frequency_cm-1": 47, "speed_km_per_s": 4.3, "lifetime_ps": 4.8, "percent_of_heat": 1.3}], "heat_capacity_weighted_anharmonic_linewidth_percent_of_frequency": 5.1, "cubic_forces_at_classical_thermal_displacements_percent_of_harmonic": 21, "four_phonon_percent_of_heat_carrying_phonons_scattering": 16, "tunnelling_percent_of_conductivity": 26}, "ground_state": {"method": "r²SCAN+U", "program": "dft", "energy_above_hull_meV_per_atom": 45, "magnetic_order": "antiferromagnetic"}, "notes_on_the_results": {"notes": ["The direction of the lowest principal value lies along b.", "The conductivity would be 16% higher without four-phonon scattering, and 2% lower in the relaxation-time approximation.", "Our own correction for the longest sound waves, which phono3py's mesh samples poorly, gives 10% of the conductivity.", "The grains' walls are taken to scatter every phonon. The conductivity in grains includes 0.68 W/(m K) of tunnelling, which was calculated again with the walls' scattering added to the modes' widths. The values by axis within one grain include tunnelling.", "Tunnelling isn't calculated again for the mean values without four-phonon scattering and with one isotope of each element, but is held at 0.68 W/(m K).", "By the fitted force constants, the lowest optical mode at Γ is 74 cm⁻¹, with 50% of its kinetic energy on Ca and 44% on O (31% on O3 and 11% on O2); and the lowest mode of the waves that double the cell, at q = (1/2, 1/2, 0), is 71 cm⁻¹, moving the atoms mostly along c, with 49% of its kinetic energy on Ca, 22% on O (11% on O2), 15% on As and 14% on Cr. A mode can be low because its atoms are heavy, so these shares needn't show which atom is held most loosely.", "At 600 K its phonons are strongly damped. Heat then also shifts their frequencies, which is left out, and can change the value by a third or more.", "A separate calculation of its harmonic spectrum, by frozen waves, found no imaginary mode at its own wavevectors."]}, "run_times": {"this_property": ["Drawing of randomly displaced supercells: 3 s on 4 vCPUs (Intel Xeon).", "r²SCAN+U single point, 50 runs (spin-polarised): from 18 s (96 atoms, 4 k-points) to 2.0 min (160 atoms, 6 k-points) on 16 vCPUs (AMD EPYC), summing to 45 min.", "PBEsol+U single point (32 atoms, 24 k-points, spin-polarised): 17 s on 4 vCPUs (AMD EPYC).", "PBEsol+U single point (32 atoms, 120 k-points, spin-polarised): 16 s on 16 vCPUs (AMD EPYC).", "PBEsol+U relaxation (32 atoms, 24 k-points, spin-polarised, 6 steps): 17 s on 16 vCPUs (AMD EPYC).", "PBEsol+U single point with band energies, 3 runs (32 atoms, 120 k-points, spin-polarised): from 22 s (bands at 15 k-points) to 43 s (bands at 77 k-points) on 16 vCPUs (AMD EPYC), summing to 96 s.", "PBEsol+U DFPT permittivity and Born charges with their ground state (32 atoms, 40 k-points, further k-points of its own for the field's response, spin-polarised): 1.7 min on 16 vCPUs (AMD EPYC).", "phono3py and FourPhonon, phonon Boltzmann transport with three-phonon scattering and randomly sampled four-phonon processes, after a fit of force constants to given forces (16 atoms, 490 three-phonon q-points): 9.2 min on 16 vCPUs (AMD EPYC).", "Together these used 16 vCPU-hours."]}}